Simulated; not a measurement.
{"material": "amorphous Y₀.₉B₀.₁O₁.₅ on 4H-SiC", "family": "amorphous insulators on GaN and silicon carbide", "design": {"channel": "4H-SiC", "host": "Y", "guest": "B", "share": 0.1, "nitrogen": 0}, "what": "one cell of amorphous Y₀.₉B₀.₁O₁.₅", "formula": "Y36B4O60", "method": "Quenched from the melt with the learned potential PET-MAD, which also gave the vibrations, and relaxed with its cell in r²SCAN (our DFT code). The gap with vibrations is from one snapshot, so its difference from the gap at rest is noisy. A gap is at Γ. It passes over one filled level for every 20 anions, and up to as many empty ones that are spread over fewer than ten atoms. The optical permittivity is from r²SCAN in VASP.", "check_against_measurements": {"summary": "Barriers for holes were compared with 18 photoemission values from three groups, mostly of simple oxides on GaN. A change of insulator within one group's values was 0.63 eV off, against 1.03 eV for predicting no change, but among the metal oxides alone it was hardly better than predicting no change. Barriers for electrons failed the same check (1.6 eV off, no better than no change), and oxynitrides, the interface's own dipole and the other properties are unchecked.", "properties": {"barrier for holes": {"bar": "missed, with an error in a change of 0.63 eV, where 0.5 was allowed and predicting no change gives 1.03", "least_change_taken_as_resolved": "0.65 eV"}}, "failed": {"barrier for electrons": "an error in a change of 1.63 eV, against a bar of 0.50 and 1.60 for predicting no change"}}, "known_limit": "Against 12 measured cases on GaN and SiC, ten of this method's conduction edges were within about 0.8 eV, as often high as low. MgO's was about 3 eV too low, and that of an oxide of Al and Ti 1.5 eV too high. So a change in the barrier for electrons between insulators was no better than predicting none.", "caveats": ["By our own rule, a cell is partly crystallised if its cations' strongest Bragg peak is over half a perfect crystal's. Glassy ones have 0.15 to 0.4 of it, and some lie between.", "The hybrid's gaps of these glasses can miss those of real films by about 2 eV either way. Silica's is 9.9 eV against a measured 8.9 (Afanas'ev and Stesmans, 2000), and MgO's barriers on GaN are 2.3 eV for holes and 0.1 for electrons, against a measured 1.2 and 2.8 (Supardan and colleagues, 2019)."], "quench_ps": 13.8, "partly_crystallised": false, "density_g_cm3": 4.947, "optical_permittivity_zz": 3.771, "gap_ev": {"r2scan": 4.284, "hse06": 5.27, "dielectric_dependent_pbe0": 6.142, "dielectric_dependent_pbe0_with_vibrations": 5.961}, "cations": {"B": {"anions_around": 3.0, "median_bond_angstrom": 1.376}, "Y": {"anions_around": 6.472, "median_bond_angstrom": 2.306}}, "largest_force_left_ev_angstrom": 0.045, "structure_from_learned_potential": {"lattice_angstrom": [[11.209, 0.0, 0.0], [0.0, 11.209, 0.0], [0.0, 0.0, 11.209]], "sites_fractional": [["Y", 0.0758, 0.4611, 0.679], ["Y", 0.1224, 0.6832, 0.4184], ["O", 0.6783, 0.954, 0.8278], ["B", 0.9678, 0.1905, 0.5491], ["Y", 0.6538, 0.4805, 0.249], ["O", 0.7883, 0.6792, 0.6829], ["Y", 0.015, 0.9626, 0.4621], ["Y", 0.8314, 0.8676, 0.9378], ["O", 0.6996, 0.7115, 0.8929], ["O", 0.2102, 0.0334, 0.1569], ["Y", 0.0758, 0.8905, 0.1199], ["O", 0.9563, 0.5035, 0.0399], ["Y", 0.4567, 0.2599, 0.2427], ["Y", 0.1048, 0.3985, 0.1529], ["O", 0.7246, 0.1421, 0.1089], ["O", 0.0004, 0.5554, 0.5233], ["O", 0.9026, 0.1848, 0.8255], ["Y", 0.2984, 0.654, 0.1678], ["O", 0.1268, 0.3388, 0.3616], ["O", 0.1277, 0.8313, 0.5708], ["Y", 0.0617, 0.0584, 0.798], ["Y", 0.3763, 0.5952, 0.6559], ["Y", 0.2928, 0.4359, 0.4081], ["O", 0.9445, 0.2563, 0.2172], ["O", 0.888, 0.5082, 0.2401], ["O", 0.198, 0.1124, 0.6681], ["O", 0.2699, 0.9942, 0.8746], ["O", 0.1919, 0.0302, 0.4178], ["Y", 0.7944, 0.5407, 0.846], ["O", 0.5796, 0.46, 0.864], ["Y", 0.6239, 0.791, 0.7157], ["O", 0.2026, 0.7645, 0.0321], ["B", 0.5882, 0.435, 0.744], ["O", 0.9531, 0.1675, 0.4274], ["B", 0.8668, 0.5263, 0.1207], ["Y", 0.613, 0.3372, 0.517], ["Y", 0.2703, 0.1575, 0.009], ["Y", 0.3393, 0.2481, 0.6628], ["O", 0.935, 0.3969, 0.7931], ["Y", 0.3215, 0.9375, 0.2934], ["O", 0.2198, 0.5081, 0.0469], ["O", 0.6966, 0.4365, 0.6891], ["Y", 0.7832, 0.1571, 0.3075], ["Y", 0.9637, 0.7558, 0.661], ["Y", 0.121, 0.1601, 0.2878], ["Y", 0.3426, 0.8047, 0.9067], ["O", 0.4862, 0.4165, 0.6757], ["O", 0.6423, 0.2931, 0.3099], ["O", 0.6819, 0.9224, 0.5871], ["O", 0.3058, 0.6327, 0.4808], ["O", 0.6989, 0.1671, 0.5209], ["O", 0.5659, 0.6524, 0.57], ["O", 0.7202, 0.8575, 0.1067], ["O", 0.4161, 0.8861, 0.4617], ["O", 0.4251, 0.6427, 0.0045], ["O", 0.9988, 0.6177, 0.7864], ["O", 0.4612, 0.5209, 0.3125], ["Y", 0.4972, 0.0455, 0.8435], ["Y", 0.6192, 0.2769, 0.9752], ["O", 0.621, 0.1871, 0.8016], ["O", 0.1752, 0.5496, 0.2833], ["Y", 0.0859, 0.6279, 0.9557], ["O", 0.0958, 0.2451, 0.0091], ["O", 0.9546, 0.0884, 0.6164], ["O", 0.9776, 0.0059, 0.9888], ["O", 0.8047, 0.332, 0.9376], ["Y", 0.5957, 0.7133, 0.0541], ["Y", 0.3746, 0.4622, 0.938], ["O", 0.2511, 0.4206, 0.6027], ["O", 0.9367, 0.9091, 0.7682], ["O", 0.4469, 0.0727, 0.644], ["O", 0.5233, 0.3908, 0.1026], ["O", 0.2704, 0.2752, 0.1867], ["O", 0.1787, 0.7979, 0.2747], ["O", 0.9874, 0.3035, 0.5828], ["O", 0.4801, 0.137, 0.029], ["O", 0.3456, 0.278, 0.8602], ["O", 0.4702, 0.0689, 0.2828], ["Y", 0.7594, 0.6267, 0.5028], ["Y", 0.9123, 0.1805, 0.039], ["O", 0.4997, 0.886, 0.982], ["O", 0.4106, 0.7962, 0.7221], ["O", 0.9574, 0.9709, 0.2707], ["O", 0.6938, 0.9833, 0.3211], ["Y", 0.296, 0.9455, 0.6096], ["O", 0.6768, 0.68, 0.3259], ["Y", 0.9481, 0.397, 0.4034], ["Y", 0.7579, 0.0781, 0.6986], ["Y", 0.4858, 0.703, 0.3971], ["B", 0.8808, 0.3045, 0.8438], ["O", 0.7527, 0.4496, 0.4364], ["O", 0.9111, 0.7811, 0.4516], ["O", 0.2585, 0.5813, 0.8106], ["O", 0.4248, 0.2876, 0.4517], ["Y", 0.8049, 0.8341, 0.2803], ["O", 0.9554, 0.7563, 0.0403], ["O", 0.751, 0.5536, 0.0826], ["Y", 0.5615, 0.0243, 0.4741], ["Y", 0.5834, 0.999, 0.1346], ["O", 0.443, 0.7884, 0.2196]]}, "structure_after_r2scan": {"lattice_angstrom": [[10.954, 0.184, -0.052], [0.184, 11.329, -0.071], [-0.052, -0.071, 11.373]], "sites_fractional": [["Y", 0.0559, 0.4531, 0.6584], ["Y", 0.1138, 0.6826, 0.4161], ["O", 0.6729, 0.9495, 0.8232], ["B", 0.9538, 0.1873, 0.5443], ["Y", 0.6465, 0.4791, 0.2482], ["O", 0.7985, 0.6701, 0.6876], ["Y", 0.017, 0.9625, 0.4566], ["Y", 0.8275, 0.8743, 0.9379], ["O", 0.6976, 0.7125, 0.8937], ["O", 0.2053, 0.0349, 0.1587], ["Y", 0.0739, 0.8913, 0.1177], ["O", 0.9508, 0.5148, 0.0277], ["Y", 0.4579, 0.2586, 0.2449], ["Y", 0.103, 0.4043, 0.1504], ["O", 0.7258, 0.1359, 0.1034], ["O", 0.9826, 0.5482, 0.5043], ["O", 0.9076, 0.1907, 0.822], ["Y", 0.3014, 0.6525, 0.1736], ["O", 0.126, 0.3424, 0.3704], ["O", 0.1278, 0.8391, 0.5727], ["Y", 0.0634, 0.0571, 0.7966], ["Y", 0.3775, 0.5934, 0.6583], ["Y", 0.2905, 0.4407, 0.4133], ["O", 0.9492, 0.2509, 0.2161], ["O", 0.8923, 0.4959, 0.227], ["O", 0.1977, 0.1231, 0.6754], ["O", 0.2648, 0.9951, 0.8789], ["O", 0.194, 0.0329, 0.4219], ["Y", 0.7818, 0.5351, 0.8563], ["O", 0.5828, 0.4548, 0.8613], ["Y", 0.627, 0.7893, 0.713], ["O", 0.2065, 0.7632, 0.0363], ["B", 0.5916, 0.4273, 0.7424], ["O", 0.9519, 0.1643, 0.4228], ["B", 0.8636, 0.5254, 0.113], ["Y", 0.617, 0.3353, 0.5147], ["Y", 0.2681, 0.1581, 0.0118], ["Y", 0.341, 0.2526, 0.6762], ["O", 0.9386, 0.4032, 0.8011], ["Y", 0.3198, 0.9354, 0.2951], ["O", 0.2199, 0.5093, 0.0475], ["O", 0.7022, 0.4274, 0.6904], ["Y", 0.7885, 0.1437, 0.2964], ["Y", 0.9675, 0.7635, 0.6634], ["Y", 0.1279, 0.1661, 0.293], ["Y", 0.3469, 0.795, 0.9092], ["O", 0.4876, 0.4114, 0.6742], ["O", 0.6508, 0.2893, 0.307], ["O", 0.6849, 0.9172, 0.5845], ["O", 0.3016, 0.634, 0.4851], ["O", 0.6971, 0.1626, 0.5249], ["O", 0.5641, 0.6489, 0.5752], ["O", 0.728, 0.8582, 0.1116], ["O", 0.4176, 0.8872, 0.4632], ["O", 0.4352, 0.6377, 0.0262], ["O", 0.0463, 0.6211, 0.7606], ["O", 0.4563, 0.5271, 0.3099], ["Y", 0.4903, 0.0357, 0.8425], ["Y", 0.6153, 0.2656, 0.9734], ["O", 0.6163, 0.1786, 0.804], ["O", 0.1739, 0.5506, 0.2833], ["Y", 0.0936, 0.6284, 0.9455], ["O", 0.0941, 0.2544, 0.0076], ["O", 0.9514, 0.0864, 0.6102], ["O", 0.9775, 0.0085, 0.9862], ["O", 0.8037, 0.3321, 0.938], ["Y", 0.6027, 0.7175, 0.0606], ["Y", 0.3863, 0.4656, 0.9484], ["O", 0.2477, 0.4276, 0.6109], ["O", 0.9275, 0.9161, 0.7674], ["O", 0.4466, 0.0777, 0.6423], ["O", 0.521, 0.384, 0.1023], ["O", 0.2664, 0.2756, 0.1884], ["O", 0.171, 0.8006, 0.2803], ["O", 0.9563, 0.3015, 0.5769], ["O", 0.4782, 0.1308, 0.028], ["O", 0.351, 0.2808, 0.8682], ["O", 0.4624, 0.0704, 0.2826], ["Y", 0.7695, 0.6234, 0.5046], ["Y", 0.9157, 0.1829, 0.036], ["O", 0.5009, 0.8831, 0.9886], ["O", 0.4182, 0.819, 0.7273], ["O", 0.9471, 0.9679, 0.2699], ["O", 0.6876, 0.983, 0.3214], ["Y", 0.2971, 0.9511, 0.609], ["O", 0.6786, 0.6793, 0.3312], ["Y", 0.9353, 0.3862, 0.3905], ["Y", 0.7565, 0.0726, 0.6985], ["Y", 0.4848, 0.7038, 0.4035], ["B", 0.8845, 0.3087, 0.8455], ["O", 0.7425, 0.4537, 0.4307], ["O", 0.9158, 0.7802, 0.4524], ["O", 0.3011, 0.6075, 0.8301], ["O", 0.4293, 0.2959, 0.4433], ["Y", 0.8001, 0.8321, 0.2887], ["O", 0.9628, 0.7599, 0.0184], ["O", 0.7424, 0.5542, 0.0834], ["Y", 0.561, 0.0255, 0.4753], ["Y", 0.5786, 0.9968, 0.1356], ["O", 0.4438, 0.7895, 0.2272]]}, "run_times": ["r²SCAN and HSE06 on the channel's crystal in our DFT code (8 atoms): 8 s on 16 vCPUs (Intel Xeon).", "melt, quench and vibrations of the glass with PET-MAD, 6 runs (100 atoms): 1,810 to 1,949 s each on 4 vCPUs (AMD EPYC).", "r²SCAN relaxation of the glass in our DFT code, 6 runs (100 atoms): 137 to 576 s each on 16 vCPUs (Intel Xeon).", "levels of the glass in our DFT code, once with HSE06 and twice with dielectric-dependent PBE0, 6 runs (100 atoms): 255 to 721 s each on 16 vCPUs (Intel Xeon).", "melt and quench of the insulator on the channel with PET-MAD, 10 runs (275 atoms): 1,012 to 1,411 s each on 16 vCPUs (AMD EPYC, Intel Xeon).", "r²SCAN relaxation of the stack in our DFT code, 10 runs (371 atoms): 254 to 728 s each on 16 vCPUs (Intel Xeon)."]}